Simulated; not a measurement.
{"formula": "Ti2GeN", "space_group": "P6_3/mmc", "property": "optical response and colour of a metal", "method": {"name": "r²SCAN", "program": "dft", "known_error": "In our tests on 21 metals, its reflectance near 633 nm missed the measured one by 4 percentage points in the median, but by 19 to 28 in copper, TiN and AuAl₂, and in an earlier test by 38 in VN."}, "notes": ["The spectrum is that of independent particles, without local fields or spin–orbit coupling. The free electrons' damping isn't calculated, but taken as 0.1 eV. The transitions between bands are smeared by 0.1 eV, and their lifetimes, which would smooth peaks and dips, are left out.", "A reflectance is a flat surface's at normal incidence, and the colour is that of its mirror reflection in daylight. They and ε are means over polarisations. The film is free-standing and has that mean ε, and the sunlight is AM1.5G. The sphere is far smaller than the wavelength, and a value for a range is a mean over photon energy.", "The lowest plasmon is taken as the first energy at which ε₁ rises through zero with an ε₂ under 2, or under 5 if that zero is sharp. The strongest peak of energy loss can lie far higher. Over 8 eV ε₁ often grazes zero, so the plasmon can be many eV wide, and another zero could have counted. Its energy hasn't been tested against measurement."], "structure": {"cell": {"a": 3.025, "c": 12.86}, "sites": [["Ti", "4f", "1/3", "2/3", 0.5895], ["Ge", "2c", "1/3", "2/3", 0.25], ["N", "2a", 0, 0, 0]], "relaxed_in": "r²SCAN", "starting_structure": "a calculated one from the Alexandria database"}, "values": {"unscreened_plasma_energy_of_free_electrons_eV": 5.21, "least_unscreened_plasma_energy_over_polarisations_eV": 3.54, "polarisation_of_plasmon_and_onset": "across c", "lowest_plasmon_eV": 16.22, "interband_onset_eV": null, "reflectance_percent": {"450 nm": 50, "550 nm": 55, "633 nm": 52, "650 nm": 52}, "permittivity_at_633_nm": {"ε1": 1.4, "ε2": 20}, "interband_ε2": {"0.5 eV": 38, "0.75 eV": 46, "1 eV": 43, "1.25 eV": 22, "1.5 eV": 17, "2 eV": 20, "3 eV": 13, "5 eV": 8.9}, "colour_CIELAB": {"L*": 78, "a*": -3, "b*": 4, "C*": 5}, "sunlight_absorbed_by_an_opaque_piece_percent": 40, "daylight_through_a_10_nm_film_percent": 23, "width_of_hyperbolic_range_eV": 0.0, "absorption_of_a_small_sphere_in_water_um2_per_um3": {"400 to 700 nm": 16, "700 to 1350 nm": 5.8}, "mean_interband_ε2_from_800_to_2500_nm": 33}, "ground_state": {"method": "r²SCAN", "program": "dft", "energy_above_hull_meV_per_atom": 24, "magnetic_order": "none"}, "notes_on_the_results": {"notes": ["The free electrons' plasma energy is 5.21 eV (5.9 across c and 3.5 along c). The plasmon is given for light polarised across c, where the crystal conducts best. That polarisation's ε₁ first rises through zero at 1.82 eV, but with an ε₂ of 16 that is too damped to count as a plasmon. The lowest zero that is sharp, or has little loss, is the plasmon at 16.22 eV.", "Up to 8 eV, the mean ε₂ of the transitions between bands has local peaks of 46 at 0.8 eV and 12 at 4.5 eV. For light polarised across c, the ε₂ of the transitions between bands is already over 1 at 0.3 eV, the lowest energy that is looked at, so no onset is given. A clear window, in which it stays under 1 just above the plasmon, is looked for only where the plasmon lies under 5 eV.", "At 633 nm, depending on the polarisation, it reflects 50% across c and 57% along c, a contrast of 7 points.", "Between 0.5 and 5 eV, a small sphere of it in water absorbs with its most prominent peak at 3.92 eV, where its cross-section for each volume is 39 μm² per μm³ and ε is −0.87 + 8.0i for the polarisation that absorbs most. The sphere's plasmon needs ε₁ near −3.5 and a small ε₂.", "From 4.64 eV to 6.19 eV, ε₁ is negative for one polarisation and positive for another, and that is the widest of several such stretches. But to count as hyperbolic it has to be larger in size than ε₂ in both, and no such range is 0.05 eV wide. Within that stretch it comes nearest at 5.54 eV, where ε is −3.5 + 9.8i across c and 4.6 + 13i along c."]}, "run_times": {"this_property": ["r²SCAN single point with independent-particle optics (8 atoms, 784 k-points, 53 empty bands): 15 min on 4 vCPUs (AMD EPYC)."]}}